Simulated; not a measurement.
{"formula": "SrVRuAs2", "space_group": "I-4m2", "property": "orbital make-up of the electronic states", "method": {"name": "r²SCAN, with Löwdin's projections of the states", "program": "our DFT code", "known_error": "In our tests on 61 crystals, our DFT code and VASP agreed within 0.05 eV on a centre and 1 point on a share nine times in ten, but another choice of orbitals often changes a share by 10 to 60% of itself, and typically moves a centre by 0.1 eV, or by 0.3 for an early metal's d and 0.7 for a metal's p."}, "notes": ["Our DFT code projects the states on free atoms' orbitals, made orthogonal by Löwdin's method, and our own script averages over energy, so counts and shares are approximate.", "A shell's centre is the mean energy of the middle 80% of its filled states, over all its element's atoms, and its marks are the means around their 10% and 90% points. Its count includes its share of the bonds, so a formally empty shell has one too.", "Energies are from the Fermi level, and states are counted down to −12 eV, or −17 for V 3d, As 4s and As 4p. A shell may have gaps between its marks, so its centre is a mean and needn't be a level. Weight in a distant band can pull a mark far out, and the centre too.", "Densities of states are of both spins, and are converged to about 5%, except beside narrow peaks and in dips. Those at the Fermi level are averaged over about 0.1 eV, so beside a steep edge they take in its tail.", "The rest of the states lies in shells that aren't named, such as most elements' outer s, or in no orbital, as between the atoms. Most metals' empty p shells aren't projected on, so their neighbours' counts and shares take in part of that weight.", "The empty d shell of Sr is projected on for the shares, and not for the counts.", "The d shell of Sr is wide enough to take in part of the neighbours' states, so its weight at the Fermi level can be too high.", "The remaining notes are on the crystal's structure and ground state.", "r²SCAN can give a metal moments that are too large, or that the real one lacks, and can choose the wrong order."], "caution": "The crystal's structure or ground state is in some doubt; see the notes after the results.", "values": {"filled_shells": {"V 3d": {"electrons_per_atom": 3.9, "centre_eV": -1.91, "lower_mark_eV": -4.8, "upper_mark_eV": -0.4}, "Ru 4d": {"electrons_per_atom": 7.5, "centre_eV": -2.61, "lower_mark_eV": -4.8, "upper_mark_eV": -0.7}, "As 4s": {"electrons_per_atom": 1.7, "centre_eV": -11.66, "lower_mark_eV": -12.2, "upper_mark_eV": -7.9}, "As 4p": {"electrons_per_atom": 4.0, "centre_eV": -3.77, "lower_mark_eV": -5.2, "upper_mark_eV": -1.5}}, "states_at_the_fermi_level_per_eV_per_atom": 0.35, "mean_states_per_eV_per_atom_in_ranges_from_the_fermi_level": {"−1.5 to 0 eV": 0.62, "−0.3 to 0 eV": 0.43, "0 to 0.3 eV": 0.47, "0 to 1.5 eV": 0.72}, "shares_at_the_fermi_level_percent": {"V 3d": 41, "Ru 4d": 35, "As 4p": 13, "Sr 4d": 5, "As 4s": 1, "the rest": 4}, "states_at_the_fermi_level_per_eV_per_atom_of_its_element": {"Sr 4d": 0.09, "V 3d": 0.72, "Ru 4d": 0.61, "As 4s": 0.013, "As 4p": 0.12}}, "structure": {"cell": {"a": 3.957, "c": 12.962}, "sites": [["Sr", "2a", 0, 0, 0], ["V", "2c", 0, 0.5, 0.25], ["Ru", "2d", 0, 0.5, 0.75], ["As", "4e", 0, 0, 0.365]], "relaxed_in": "r²SCAN", "starting_structure": "a calculated one from the Alexandria database"}, "ground_state": {"method": "r²SCAN", "program": "our DFT code", "energy_above_hull_meV_per_atom": 57, "magnetic_order": "antiferromagnetic"}, "notes_on_the_results": {"notes": ["Within 1.5 eV of the Fermi level the density of states, per eV and atom and averaged over about 0.1 eV, is highest (0.90) at the lower end of that range. Within 1.5 eV of the Fermi level it is lowest (0.35) at the Fermi level.", "The remaining notes are on the crystal's structure and ground state.", "In its magnetic order, a distortion strains the crystal by up to 0.8%, which is averaged out in the structure that is given."]}, "run_times": {"this_property": ["Our DFT code, r²SCAN single point with density of states, 2 runs (10 atoms, 500 k-points, 2,916-point k-mesh for the density of states, spin-polarised): 2.9 to 3.8 min each on 16 vCPUs (AMD EPYC).", "Of these, the runs added for the analysis of the shells (methods run: r²SCAN) used 61 vCPU-minutes.", "Of these, the runs added for the analysis of the Fermi level (methods run: r²SCAN) used 47 vCPU-minutes.", "A calculation may also rest on runs that weren't added for it."]}}